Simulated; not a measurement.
{"formula": "KRuIrO6", "space_group": "P312", "property": "Mössbauer parameters", "of": {"nucleus": "193Ir"}, "method": {"name": "r²SCAN", "program": "dft", "known_error": "These runs use the DFT code's usual PAW data, as the ground state did."}, "notes": ["The hyperfine field rests on the calculated magnetic order, leaves out its orbital and dipolar parts, which can be as large, and isn't given as a value. It has hardly been tested at this nucleus, and may be several times off.", "Spin–orbit coupling is left out, which can move the gradients at and beside Ir. In our tests it moved some heavy elements' by next to nothing, and Bi's in Bi₂Se₃ by over half.", "The gradients are those of the magnetic state, whose order, uneven filling of the orbitals or slight distortion can give a site a gradient or an asymmetry that the structure's symmetry forbids.", "The gradient at Ir depends on how its open d shell is filled, which spin–orbit coupling, left out here, can change. In our tests on four salts of Fe with nearly degenerate d orbitals, the splittings were mostly 1.6 to 3 times too large.", "The remaining notes are on the crystal's structure and ground state.", "The ground state's two gaps alone don't show whether spin–orbit coupling has inverted the bands.", "With spin–orbit coupling a gap in r²SCAN is usually too narrow, unless the bands are inverted, so it needn't be nearer the real one than the gap without.", "The magnetic orders were compared without spin–orbit coupling, which is strong on Ru and Ir, and can change which is lowest.", "r²SCAN can choose the wrong magnetic order, or give one to a crystal that really has none."], "caution": "The crystal's structure or ground state is in some doubt; see the notes after the results.", "values": {"sites": {"Ir": {"isomer_shift_mm_per_s": 0.65, "quadrupole_splitting_mm_per_s": 2.39, "Vzz_1e21_V_per_m2": 15.5, "asymmetry": 0, "Vzz_axis": "along c", "contact_hyperfine_field_T": null}}}, "structure": {"cell": {"a": 5.227, "c": 5.788}, "sites": [["K", "1a", 0, 0, 0], ["Ru", "1d", "1/3", "2/3", 0.5], ["Ir", "1f", "2/3", "1/3", 0.5], ["O", "6l", -0.0011, 0.3829, 0.6785]], "relaxed_in": "r²SCAN", "starting_structure": "a calculated one from the Alexandria database"}, "ground_state": {"method": "r²SCAN", "program": "dft", "energy_above_hull_meV_per_atom": 33, "magnetic_order": "ferrimagnetic", "kind_of_order_is_decided_in_this_method": false}, "notes_on_the_results": {"notes": ["The parameters are for atoms at rest. Velocities are for the γ ray of 73 keV. The splitting has the sign of eQVzz, for the ground level's tabulated quadrupole moment Q of +751 mb (Stone, IAEA, INDC(NDS)-0833, 2021).", "At Ir the calculation gives a contact hyperfine field of size 91.4 T.", "By Löwdin's projections in the DFT code, Ir's d orbitals hold 6.62 electrons, and dxy + dx²−y² − (dxz + dyz)/2 − dz² is +0.07, with z along the axis of Vzz. These counts move charge from anions to cations, so they compare only between sites with like neighbours, and to about 0.03 electron. A positive imbalance makes Vzz more positive, but uneven p orbitals, which aren't counted, often outweigh it.", "The isomer shift is against Ir metal, from the density at the nucleus by a straight line that is fitted to the measured shifts of 7 sites. So few sites make the known error itself unsure, and five of them are complex ions, which we calculated in salts of our own choice.", "The remaining notes are on the crystal's structure and ground state.", "Without a U, the gap in r²SCAN of a compound with moments on an open d shell can be several times too narrow."]}, "run_times": {"this_property": ["r²SCAN single point with electric field gradients (9 atoms, 392 k-points, spin-polarised): 66 s on 4 vCPUs (Intel Xeon).", "r²SCAN single point (9 atoms, 392 k-points, spin-polarised): 78 s on 4 vCPUs (Intel Xeon).", "Together these used 9.6 vCPU-minutes."]}}